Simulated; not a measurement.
{"formula": "Cs(NH3)NH2", "space_group": "Pnma", "property": "doping limits", "method": {"name": "r²SCAN supercells of the charged native defects, at one k-point, corrected for their size, and set against HSE06's band edges", "program": "VASP 6.6.1, with our DFT code for the band edges and the permittivity, and pydefect 0.10.1 for the correction", "known_error": "Where two crystals' limits differed by 0.75 eV or more, the one with the lower value had reached the higher measured carrier density in 26 of 26 p-type pairs, mostly against three oxides, and 36 of 47 n-type ones, and in wide gaps the limits can be too hopeful by 0.7 eV or more."}, "notes": ["A limit is the Fermi level at which the first of these native defects costs nothing, and says nothing of whether a dopant dissolves or is shallow.", "The remaining notes are on the crystal's structure and ground state.", "The gap in r²SCAN is typically 20 to 30% too narrow, by our tests."], "caution": "The crystal's structure or ground state is in some doubt; see the notes after the results.", "values": {"host_band_gap_eV": 3.93, "p_type_limit_above_valence_band_eV": 2.06, "n_type_limit_below_conduction_band_eV": 0.4, "growth_for_these_limits": "the one that needs the least gas", "are_only_lower_bounds": true}, "structure": {"cell": {"a": 7.167, "b": 5.336, "c": 9.915}, "sites": [["Cs", "4c", 0.2205, 0.25, 0.071], ["N", "4c", 0.1426, 0.25, 0.376], ["N", "4c", 0.4945, 0.25, 0.7398], ["H", "4c", 0.1252, 0.25, 0.4784], ["H", "4c", 0.1362, 0.25, 0.756], ["H", "4c", 0.2849, 0.25, 0.3667], ["H", "8d", 0.0488, 0.5933, 0.2928]], "relaxed_in": "r²SCAN", "starting_structure": "a calculated one from the Materials Project"}, "ground_state": {"method": "r²SCAN", "program": "our DFT code", "energy_above_hull_meV_per_atom": 0, "magnetic_order": "none"}, "notes_on_the_results": {"notes": ["The limits are from vacancies of Cs, N and H; the vacancy of a whole NH₂ ion; interstitial Cs, N and H; the antisites N on Cs, N on H, Cs on N and H on N. Of the sites of H, only three were calculated. Net charges are in brackets, with any spin. With its electrons paired, each is taken at its usual charges, or, if it has none, at growing charges of both signs, up to one that is too great for it, and beyond 4 only as far as its ions' full charges lead. Unpaired electrons are tried where one of those states has a level for them. A listed state needn't be the defect's stable one anywhere in the gap, and at a high charge may include carriers that the host traps beside it. No molecular ion was calculated as an interstitial. The supercell has 128 atoms, and its images lie 12.2 Å apart. There, at one mean-value k-point, away from Γ, VASP relaxed 87 defect structures with PBEsol, and then, with r²SCAN, each defect's best at each charge that it held. A relaxation stops, often at its first step in the second functional, once it is predicted to gain under 4 meV more in the first or 8 meV in the second, and that gain is counted. One that runs out of steps may have up to 50 meV left. The size correction (after Kumagai and Oba) uses a static permittivity of 5.5 to 9.7 by axis.", "Aligned by the mean electrostatic potential, HSE06's valence-band top lies 0.62 eV below r²SCAN's, and its conduction-band bottom 0.17 eV above r²SCAN's, whose gap is 3.14 eV with the supercell's settings. The chemical potentials are bounded by the crystal's competing phases, calculated in our DFT code with r²SCAN at 0 K, and by H₂ and N₂ at 1000 K and 1 bar, with free energies from CODATA and the NIST-JANAF tables. Any lower form of its own formula is ignored.", "p-type limit: 2.06 eV, counted from the valence-band top into the gap. With the Fermi level there, interstitial H (+) costs nothing. This is with chemical potentials, counted from the elements at 0 K, of −0.42 eV for Cs, −0.85 eV for N and −0.20 eV for H, in equilibrium with solid Cs₃(NH₃)₂(NH₂)₃ (structure by analogy) and solid Cs₃(NH₃)₄H₃ (structure by analogy). By these energies the crystal can't form from H₂ and N₂ at 1000 K and 1 bar (−0.71 eV for H and −1.03 eV for N), so the growth that needs the least of those gases is taken, whether or not it is the best. For p-type doping it is usually the worst. The limit depends on how stable solid Cs₃(NH₃)₂(NH₂)₃ and solid Cs₃(NH₃)₄H₃ really are, for which only a predicted structure was used.", "In that growth, with the Fermi level at the valence-band top, the formation energies, in the order in which the donors would pin it, are −2.06 eV for interstitial H (+), −2.04 eV for the NH₂ vacancy (+), −1.86 eV for the N vacancy (+), −3.19 eV for H on N (2+), −1.98 eV for interstitial N (2+, spin 1/2), −1.94 eV for Cs on N (2+), −1.68 eV for N on H (2+), −0.66 eV for H on N (+, spin 1/2), −0.45 eV for interstitial Cs (+), −0.22 eV for N on H (+, spin 1/2) and 0.89 eV for interstitial N (+). For a lower form of interstitial Cs (+), N on H (4+) and a lower form of Cs on N (2+) there is only a rough estimate from PBEsol, by which each would pin the Fermi level later. Interstitial H (+) has 1 N at 1.02 Å, and one H atom has moved 1.2 Å away from it.", "n-type limit: 0.40 eV, counted from the conduction-band bottom into the gap. With the Fermi level there, the H vacancy (−) costs nothing. This is in the same growth. The limit depends on how stable solid Cs₃(NH₃)₂(NH₂)₃ and solid Cs₃(NH₃)₄H₃ really are, for which only a predicted structure was used.", "In that growth, with the Fermi level at the conduction-band bottom, the formation energies, in the order in which the acceptors would pin it, are −0.40 eV for the H vacancy (−), −0.20 eV for the Cs vacancy (−), 0.27 eV for interstitial H (−), 0.52 eV for the N vacancy (−), 1.81 eV for N on Cs (2−), 2.84 eV for N on H (2−), 1.78 eV for interstitial N (−), 2.32 eV for N on H (−, spin 1/2) and 2.61 eV for N on Cs (−, spin 1/2). Where a defect costs more at a greater charge, by these energies it never takes that charge with the Fermi level in the gap. For the N vacancy (3−), interstitial N (3−), N on Cs (4−) and Cs on N (2−) there is only a rough estimate from PBEsol, by which each would pin the Fermi level later. Around the H vacancy (−), its nearest N (at first 1.02 Å away) moves about 0.45 Å outwards.", "HSE06 often falls short in a gap this wide. DD-RSH-CAM, a hybrid whose exact exchange follows the crystal's screening in r²SCAN, puts the band edges 6.0 eV apart, by our DFT code and without spin–orbit coupling. With its edges in place of HSE06's, the same defects would give a p-type limit of 3.42 eV and an n-type limit of 1.10 eV. In our tests on four oxides and nitrides, published n-type limits lay within about 0.2 eV of DD-RSH-CAM's, and three p-type ones between the two hybrids'.", "The N vacancy (3+), the N vacancy (2+), interstitial N (3+), N on Cs (4+), Cs on N (4+) and Cs on N (3+) are left out, since each doesn't hold that charge here, and takes electrons from the valence band or from distant atoms. N on H (4−), N on H (3−) and Cs on N (4−) are left out, since each doesn't hold that charge here, and gives electrons to the conduction band or to distant atoms. N on Cs (2+) and N on Cs (3+) are left out, since each gave no energy, so a limit may in truth lie deeper in the gap. Whether a defect holds a charge was tested only in PBEsol or r²SCAN, so a state that is left out might be held with the Fermi level between r²SCAN's band edge and HSE06's. One of the runs for each of interstitial N (3+), N on Cs (4+), N on H (2+), N on H (4+), N on Cs (4−) and N on H (2−) gave no usable energy, so a cheaper form may have been missed.", "The remaining notes are on the crystal's structure and ground state.", "Learned potentials relaxed some other structures of this formula and put them higher, and DFT didn't calculate them, so one may still be lower."]}, "run_times": {"this_property": ["Our DFT code, r²SCAN single point (32 atoms, 36 k-points): 10 s on 4 vCPUs (Intel Xeon).", "Our DFT code, HSE06 single point with band energies (32 atoms, 18 k-points, bands at 2 k-points): 38 s on 16 vCPUs (AMD EPYC).", "Our DFT code, r²SCAN single point with band energies (32 atoms, 64 k-points, bands at 4 k-points): 4 s on 16 vCPUs (AMD EPYC).", "Our DFT code, r²SCAN DFPT Γ-point phonons, permittivity and Born charges with their ground state (32 atoms, 36 k-points, further k-points of its own for the field's response): 45 s on 16 vCPUs (AMD EPYC).", "pydefect, finite-size charge corrections, 96 runs: 2 to 4 s each on 4 vCPUs, summing to 3.7 min.", "Our DFT code, r²SCAN DFPT permittivity and Born charges with their ground state (32 atoms, 36 k-points, further k-points of its own for the field's response): 15 s on 16 vCPUs (AMD EPYC).", "Our DFT code, RPA@r²SCAN dielectric matrix at one q-point with its ground state (32 atoms, 2 k-points, 1,582 empty bands, 150 eV screening cutoff): 24 s on 16 vCPUs (AMD EPYC).", "Our DFT code, DD-RSH-CAM single point (32 atoms, 18 k-points): 30 s on 16 vCPUs (AMD EPYC).", "Our DFT code, DD-RSH-CAM's screened stand-in single point with band energies (32 atoms, 18 k-points, bands at 2 k-points): 89 s on 16 vCPUs (Intel Xeon).", "Its runs, timed or not, include those on the perfect crystal, and any on an element, but not those behind its hull of competing phases."]}}